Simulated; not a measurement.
{"formula": "USCl9", "space_group": "P2_12_12_1", "property": "orbital make-up of the electronic states", "method": {"name": "r²SCAN+rVV10, with Löwdin's projections of the states", "program": "our DFT code", "known_error": "In our tests on 61 crystals, our DFT code and VASP agreed within 0.05 eV on a centre and 1 point on a share nine times in ten, but another choice of orbitals often changes a share by 10 to 60% of itself, and typically moves a centre by 0.1 eV, or by 0.3 for an early metal's d and 0.7 for a metal's p."}, "notes": ["Our DFT code projects the states on free atoms' orbitals, made orthogonal by Löwdin's method, and our own script averages over energy, so counts and shares are approximate.", "A shell's centre is the mean energy of the middle 80% of its filled states, over all its element's atoms, and its marks are the means around their 10% and 90% points. Its count includes its share of the bonds, so a formally empty shell has one too.", "Energies are from the valence-band top, and states are counted down to −12 eV, or −17 for U 6d, S 3p and Cl 3p. A shell may have gaps between its marks, so its centre is a mean and needn't be a level. Weight in a distant band can pull a mark far out, and the centre too.", "In reality the 5f states of U are much changed by spin–orbit coupling and by correlation, which are left out, so their figures are only a rough guide.", "The shares of the highest filled and the lowest empty state are means over any states that are degenerate with them. Those within 0.3 eV can differ, since a flatter band nearby can outweigh that state.", "The rest of the states lies in shells that aren't named, such as most elements' outer s, or in no orbital, as between the atoms. Most metals' empty p shells aren't projected on, so their neighbours' counts and shares take in part of that weight.", "The d shell of U is wide enough to take in part of the neighbours' states, so its weight in the filled states can be too high.", "The remaining notes are on the crystal's structure and ground state.", "A partly filled 5f shell has several states in r²SCAN, and a calculation can end in one that is up to 0.1 eV per atom above the lowest, with another gap and another ranking of the magnetic orders. In our tests against measurement, r²SCAN bound uranium's fluorides and chlorides too strongly, by 0.06 to 0.24 eV per atom, and most at its highest valences.", "The ground state's moments on uranium are the spins alone, without the orbital moments that spin–orbit coupling brings. The real moments on uranium, and their order, may be quite different, or they may vanish.", "r²SCAN puts the filled 5f levels of uranium too high and the empty ones too low, so the real gap may be much wider than r²SCAN's, as it was by 1.5 to 2 eV in our tests of three dioxides.", "With spin–orbit coupling a gap in r²SCAN+rVV10 is usually too narrow, so it needn't be nearer the real one than the gap without.", "r²SCAN+rVV10 can choose the wrong magnetic order, or give one to a crystal that really has none."], "caution": "The crystal's structure or ground state is in some doubt; see the notes after the results.", "structure": {"cell": {"a": 10.474, "b": 10.515, "c": 11.207}, "sites": [["U", "4a", 0.0264, 0.0763, 0.014], ["S", "4a", 0.0721, 0.5473, 0.9148], ["Cl", "4a", 0.0226, 0.7762, 0.6039], ["Cl", "4a", 0.0737, 0.5343, 0.0925], ["Cl", "4a", 0.0693, 0.8767, 0.1333], ["Cl", "4a", 0.0941, 0.451, 0.6436], ["Cl", "4a", 0.104, 0.1098, 0.6204], ["Cl", "4a", 0.1412, 0.2038, 0.1684], ["Cl", "4a", 0.1809, 0.609, 0.3715], ["Cl", "4a", 0.1787, 0.7013, 0.883], ["Cl", "4a", 0.2291, 0.0422, 0.8982]], "relaxed_in": "r²SCAN+rVV10", "starting_structure": "a measured one from the Crystallography Open Database"}, "values": {"filled_shells": {"U 6d": {"electrons_per_atom": 2.5, "centre_eV": null, "lower_mark_eV": null, "upper_mark_eV": -2.5}, "U 5f": {"electrons_per_atom": 2.7, "centre_eV": -1.28, "lower_mark_eV": -2.3, "upper_mark_eV": 0.0}, "S 3p": {"electrons_per_atom": 2.6, "centre_eV": -7.06, "lower_mark_eV": null, "upper_mark_eV": -4.0}, "Cl 3p": {"electrons_per_atom": 5.1, "centre_eV": -2.64, "lower_mark_eV": -5.2, "upper_mark_eV": -1.4}}, "shares_within_0.3_eV_of_the_valence_band_top_percent": {"U 5f": 99}, "shares_within_0.3_eV_of_the_conduction_band_bottom_percent": {"U 5f": 67, "Cl 3p": 21, "S 3p": 7, "the rest": 5}, "shares_of_the_highest_filled_state_percent": {"U 5f": 99}, "shares_of_the_lowest_empty_state_percent": {"U 5f": 45, "Cl 3p": 32, "S 3p": 13, "the rest": 10}}, "ground_state": {"method": "r²SCAN+rVV10", "program": "our DFT code", "energy_above_hull_meV_per_atom": 0, "magnetic_order": "antiferromagnetic", "kind_of_order_is_decided_in_this_method": false}, "notes_on_the_results": {"notes": ["Part of U 6d lies far down, among the s bands, which pull its lower mark down to −14.6 eV, and can pull its centre too, which comes out at −5.44 eV, so neither is given as a value.", "Part of S 3p lies far down, among the s bands, which pull its lower mark down to −7.8 eV, so that isn't given as a value.", "The remaining notes are on the crystal's structure and ground state.", "The magnetic order is undecided, since the lowest states are too close to rank with confidence.", "The ground state's band edges weren't searched for again with spin–orbit coupling, so its gap with that may be too wide."]}, "run_times": {"this_property": ["Our DFT code, r²SCAN+rVV10 single point with density of states (44 atoms, 3×3×3 k-mesh, 180-point k-mesh for the density of states, spin-polarised): 33 min on 16 vCPUs (Intel Xeon)."]}}